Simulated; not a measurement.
{"formula": "Bi12SiO20", "space_group": "I23", "property": "relaxed structure and ground state", "method": {"name": "PBEsol", "program": "dft", "in_general": "The crystal is relaxed with density functional theory in a plane-wave PAW code, using PBEsol, a GGA functional, with spin. DFT starts from a learned potential's guess (PET-MAD or PET-OMat) where that lies near the starting structure, and from the starting structure too where the guess goes far. A few collinear magnetic orders are tried wherever a moment survives, and the relaxation keeps the starting symmetry unless such an order lowers it. All this is at 0 K, for perfectly ordered crystals, without zero-point energy, spin–orbit coupling, a Hubbard U or long-range dispersion forces.", "caveats": ["Spin–orbit coupling, which is left out, may narrow this gap. In our tests on 266 insulators with bismuth, pooled over methods from PBE and r²SCAN to hybrids and G₀W₀, it took 0.45 eV off the gap in the median, and up to 1.7."]}, "values": {"volume_Å3_per_atom": 15.48, "density_g_per_cm3": 9.28, "formation_energy_eV_per_atom": -1.416, "band_gap_eV": 2.37, "least_direct_gap_eV": 2.67, "magnetic_order": "none"}, "structure": {"cell": {"a": 10.072}, "sites": [["Bi", "24f", 0.0149, 0.1752, 0.3184], ["Si", "2a", 0, 0, 0], ["O", "8c", 0.1986, 0.1986, 0.1986], ["O", "8c", 0.4049, 0.4049, 0.4049], ["O", "24f", 0.0118, 0.3679, 0.7547]], "relaxed_in": "PBEsol", "starting_structure": "a measured one from the Crystallography Open Database", "before_relaxation": {"space_group": "I23", "cell": {"a": 10.104}, "sites": [["Bi", "24f", 0.0159, 0.1757, 0.3173], ["Si", "2a", 0, 0, 0], ["O", "8c", 0.1965, 0.1965, 0.1965], ["O", "8c", 0.406, 0.406, 0.406], ["O", "24f", 0.0147, 0.3655, 0.7528]]}}, "measured": ["Measured at an unlisted temperature: a = 10.104 Å (Appl. Phys. A 74, S1016, 2002; COD 1533225). The relaxed volume is 0.9% smaller. In the measured cell, the relaxed fractional coordinates put every atom within 0.05 Å of its measured place."], "notes_on_the_results": {"notes": ["Relaxed Bi₁₂SiO₂₀: space group I23, 33 atoms in the primitive cell, 15.48 Å³ per atom, 9.28 g/cm³", "Neighbours: Bi has 6 O (3 at 2.09 to 2.23, 2 at 2.57 to 2.63 and 1 at 3.03 Å) [1 more O at 3.14 Å]. Si has 4 O at 1.66 Å [SiO₄ tetrahedron]. O1 has 3 Bi at 2.22 Å. O2 has 1 Si at 1.66 Å and 3 Bi at 2.63 Å. O3 has 4 Bi (2 at 2.09 to 2.23, 1 at 2.57 and 1 at 3.03 Å, the nearest two 118° apart). The shortest Bi–Bi distance is 3.54 Å and Bi–Si 3.66 Å.", "Formation energy: −1.416 eV per atom, from rhombohedral Bi (space group R-3m), Si (space group Fd-3m) and O₂ molecules.", "Magnetism: no moments survive from a start with parallel spins.", "Band gap (PBEsol): 2.37 eV, indirect, from Γ to H. The least direct gap is 2.67 eV, at a point near k = (0.6, 0, 0). Spin–orbit coupling, which is left out, may narrow this gap. In our tests on 266 insulators with bismuth, pooled over methods from PBE and r²SCAN to hybrids and G₀W₀, it took 0.45 eV off the gap in the median, and up to 1.7. Here k is in the reciprocal axes of the conventional cell."]}, "run_times": {"this_calculation": ["The learned potential PET-MAD, first guess at the structure, which DFT may not use (33 atoms): 16 s on 4 vCPUs (AMD EPYC).", "PBEsol single point (33 atoms, 3×3×3 k-mesh, spin-polarised): 48 s on 4 vCPUs (Intel Xeon).", "PBEsol relaxation (33 atoms, 3×3×3 k-mesh, 10 steps): 4.2 min on 4 vCPUs (Intel Xeon).", "PBEsol relaxation (33 atoms, 5×5×5 k-mesh, 2 steps): 17 s on 16 vCPUs (AMD EPYC).", "PBEsol single point with band energies, 2 runs (33 atoms, 3×3×3 k-mesh): 24 s (bands at 25 k-points) and 33 s (bands at 37 k-points) on 16 vCPUs (AMD EPYC).", "PBEsol single point with band energies (33 atoms, 3×3×3 k-mesh, bands at 9 k-points): 50 s on 4 vCPUs (Intel Xeon).", "Together these used 44 vCPU-minutes."]}}